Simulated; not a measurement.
{"formula": "NaMnBr3", "space_group": "R-3", "property": "magnetic ground state among collinear orders", "method": {"name": "r²SCAN+U+rVV10 (U = 1.7 eV on Mn)", "program": "dft", "known_error": "On oxides and halides with a U in our tests, it told rightly whether a magnet has a net moment or is an antiferromagnet in 158 of 184, missed measured ordered moments by 0.3 μB on average, and gave an order to 10 of 11 that really have none. Its competing phases and elements may have used any of our builds. Put on one zero, their energies agreed within 0.13 meV per atom in nine of ten, but about one magnetic run in fifty ended in another state."}, "notes": ["The moments are spins alone, and a site's is that within a sphere whose radius is about 0.4 of its atom's shortest bond.", "In our tests on five chlorides and bromides, the gap in r²SCAN with a U was up to 1.5 eV too narrow."], "caution": "Some of these results are doubtful; see the notes after them.", "values": {"magnetic_order": "antiferromagnetic", "kind_of_order_is_decided_in_this_method": true, "net_moment_μB_per_formula_unit": 0.0, "site_moments_μB": {"Mn": [4.56, -4.56], "Br": [0.04, -0.04]}, "list_of_orders": [{"order": "the ground state's order (spins opposed in none of the Mn–Mn pairs at 4.00 Å and all at 6.31 Å)", "energy_meV_per_magnetic_atom": -0.7}, {"order": "parallel spins", "energy_meV_per_magnetic_atom": 0}, {"order": "spins opposed in 1/3 of the Mn–Mn pairs at 4.00 Å and none at 6.31 Å", "energy_meV_per_magnetic_atom": 0.4}, {"order": "spins opposed in 1/3 of the Mn–Mn pairs at 4.00 Å and all at 6.31 Å", "energy_meV_per_magnetic_atom": 0.4}, {"order": "spins opposed in all of the Mn–Mn pairs at 4.00 Å and all at 6.31 Å", "energy_meV_per_magnetic_atom": 2.8}]}, "structure": {"cell": {"a": 6.927, "c": 19.562}, "sites": [["Na", "6c", 0, 0, 0.1496], ["Mn", "6c", 0, 0, 0.3386], ["Br", "18f", 0.008, 0.3653, 0.9216]], "relaxed_in": "r²SCAN+U+rVV10 (U = 1.7 eV on Mn)", "starting_structure": "a calculated one, made by putting other elements into a structure from the Materials Project or the Crystallography Open Database and relaxing it with the learned potential PET-OMat"}, "ground_state": {"method": "r²SCAN+U+rVV10", "program": "dft", "energy_above_hull_meV_per_atom": 23}, "notes_on_the_results": {"notes": ["By their coarse meshes of k-points, the list's energies can be several meV off.", "Spins are parallel out to 4.00 Å, and opposed in all of the Mn–Mn pairs at 6.31 Å and in none at 6.93 Å. The spins form alternating (001) layers, 6.5 Å apart.", "This is the lowest state found from nine collinear starts. The list's distances and energies, per Mn, are from rougher runs with fewer k-points, on the structure relaxed from parallel spins. With the full k-points, and relaxed only where that promised a gain, this state lies 0.7 meV per Mn below parallel spins. Relaxing this order promised next to no gain, so its structure is the one to which the parallel start relaxed. The list leaves out further states, from +1.6 up."]}}